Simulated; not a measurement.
{"formula": "PtGe2", "space_group": "Cmce", "property": "relaxed structure and formation energy", "method": {"name": "r²SCAN", "program": "our DFT code", "known_error": "On alloys and other crystals with few anions or none in our tests, it missed measured formation enthalpies by 0.05 eV per atom and volumes by 1.5% on average. Its competing phases and elements may have used any of our builds. Put on one zero, their energies agreed within 0.13 meV per atom in nine of ten, but about one magnetic run in fifty ended in another state."}, "notes": ["A learned potential took the relaxation's first steps, and DFT finished it. No distortion of lower symmetry was looked for, except any that an order of spins or orbitals brings, so the crystal may be unstable against one.", "The values with spin–orbit coupling rest on a further run, with no atom moved. All the others leave it out. In our tests on six compounds, our DFT code and VASP differed by 0.01 eV per atom on average in the coupling's effect on the formation energy.", "The hull is built from a list of measured and predicted phases of these elements, in the same method. Most of those were relaxed by a learned potential and then loosely by DFT, which in a few left the potential's cell as it was.", "In our tests the cohesive energies of 22 transition metals missed by 0.4 eV per atom on average, and a compound carries its elements' errors in proportion.", "The states at the Fermi level are averaged over about 0.1 eV.", "A label such as Ge1 counts that element's sites, in the structure's order.", "The formation energy is relative to fcc Pt and diamond Ge."], "structure": {"cell": {"a": 11.606, "b": 6.017, "c": 6.002}, "sites": [["Pt", "8d", 0.1199, 0, 0], ["Ge", "8e", 0.25, 0.2469, 0.25], ["Ge", "8f", 0, 0.1473, 0.3508]], "relaxed_in": "r²SCAN", "before_relaxation": {"source": "a calculated one from the Alexandria database", "space_group": "Cmce", "cell": {"a": 11.753, "b": 6.086, "c": 6.046}, "sites": [["Pt", "8d", 0.1194, 0, 0], ["Ge", "8e", 0.25, 0.2486, 0.25], ["Ge", "8f", 0, 0.1489, 0.3504]]}}, "values": {"formation_energy_eV_per_atom": -0.236, "energy_above_hull_meV_per_atom": 104, "cohesive_energy_eV_per_atom": 4.72, "band_gap_eV": 0.0, "states_at_fermi_level_per_eV_per_atom": 0.3, "unenhanced_sommerfeld_coefficient_mJ_per_K2_per_mol_of_atoms": 0.71, "density_g_per_cm3": 10.79, "volume_Å3_per_atom": 17.46, "magnetic_order": "none", "formation_energy_with_spin_orbit_eV_per_atom": -0.221, "band_gap_with_spin_orbit_eV": 0.0, "states_at_fermi_level_with_spin_orbit_per_eV_per_atom": 0.31, "dimensions_of_bonding": 3, "is_polar": false, "nearest_neighbours_Å": {"Ge–Ge": 2.52, "Pt–Ge": 2.6}, "neighbours": {"Pt": "8 Ge at 2.60 to 2.69 Å and 1 Pt at 2.78 Å", "Ge1": "4 Pt (2 at 2.60 and 2 at 2.62 Å) and 6 Ge (2 at 3.00, 2 at 3.01 and 2 at 3.02 Å)", "Ge2": "3 Ge (1 at 2.52 and 2 at 3.02 Å) and 4 Pt (2 at 2.68 and 2 at 2.69 Å)"}, "lowest_mixture_of_other_formulas": [{"formula": "Pt2Ge3", "space_group": "Pnma", "share_of_atoms": 0.833, "formation_energy_eV_per_atom": -0.408, "structure_is_from": "the Materials Project"}, {"formula": "Ge", "share_of_atoms": 0.167}], "energy_above_that_mixture_meV_per_atom": 104}, "measured": ["Measured on PtGe2 (Pnnm): band gap 0 eV (metallic, no gap).", "Measured on Ge2Pt (Pnnm): volume 17.39 Å³/atom (diffraction)."], "notes_on_the_results": {"notes": ["Another structure of this formula, a measured one (COD 1539277) in space group Pnnm, lies 88 meV per atom below the crystal. That structure has a formation energy of −0.324 eV per atom and 17.7 Å³ per atom, and is listed with 6 atoms in its primitive cell. On its own mesh of k-points, that structure's gap is zero in r²SCAN.", "No lower state came from starting with parallel spins."]}, "run_times": {"relaxation_and_ground_state": ["The learned potential PET-MAD, first guess at the structure, which DFT may not use (12 atoms): 7 s on 4 vCPUs (AMD EPYC).", "Our DFT code, r²SCAN single point, 4 runs (12 atoms): from 11 s (144 k-points, light settings) to 19 s (144 k-points, spin-polarised, light settings) on 4 vCPUs (Intel Xeon), summing to 64 s.", "Our DFT code, r²SCAN single point (12 atoms, 448 k-points): 12 s on 16 vCPUs (Intel Xeon).", "Our DFT code, r²SCAN relaxation (12 atoms, 200 k-points, 5 steps): 25 s on 16 vCPUs (Intel Xeon).", "Our DFT code, r²SCAN single point with band energies (12 atoms, 240 k-points, bands at 186 k-points): 20 s on 16 vCPUs (Intel Xeon).", "Our DFT code, r²SCAN single point with density of states (12 atoms, 90 k-points, 720-point k-mesh for the density of states): 14 s on 16 vCPUs (Intel Xeon).", "Our DFT code, r²SCAN+SOC single point with density of states (12 atoms, 90 k-points, 720-point k-mesh for the density of states): 35 s on 16 vCPUs (Intel Xeon).", "Together these used 33 vCPU-minutes."]}}